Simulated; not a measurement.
{"formula": "C7H6AgF3N2O2", "space_group": "P-1", "property": "refractive index and optical absorption", "method": {"name": "r²SCAN+rVV10 by independent particles, moved to HSE06's gap, without excitons, local fields, phonons or spin–orbit coupling", "program": "dft", "known_error": "In our tests on 54 crystals with direct gaps over 1.2 eV, it missed the refractive index measured below the gap by 3% on average, while Abbe numbers were about a quarter too high, and absorption near the edge was often only half the measured."}, "notes": ["Local fields would lower the index and the absorption most for light polarised perpendicular to its chains.", "Coordinates of k are in the reciprocal axes of the conventional cell.", "The remaining notes are on the crystal's structure and ground state.", "r²SCAN+rVV10 puts Cu's and Ag's filled d levels too high, so such a compound's gap is typically 0.6 to 1.1 eV too narrow, and can close."], "structure": {"cell": {"a": 6.564, "b": 7.67, "c": 8.487, "alpha": 92.15, "beta": 91.76, "gamma": 91.57}, "sites": [["Ag", "2i", 0.2138, 0.46, 0.4789], ["C", "2i", 0.0181, 0.7228, 0.2488], ["C", "2i", 0.0382, 0.2001, 0.8915], ["C", "2i", 0.0598, 0.7517, 0.9723], ["C", "2i", 0.2133, 0.6304, -0.0204], ["C", "2i", 0.2585, 0.5592, 0.1234], ["C", "2i", 0.4027, 0.8096, 0.6475], ["C", "2i", 0.4314, 0.0682, 0.2686], ["O", "2i", 0.2347, 0.8756, 0.6223], ["O", "2i", 0.4566, 0.6561, 0.6218], ["N", "2i", 0.0746, 0.2342, 0.609], ["N", "2i", 0.1616, 0.6023, 0.2553], ["H", "2i", 0.0352, 0.7965, 0.478], ["H", "2i", 0.0174, 0.8072, 0.8609], ["H", "2i", 0.1566, 0.1047, 0.8915], ["H", "2i", 0.1663, 0.1296, 0.6197], ["H", "2i", 0.2909, 0.5876, 0.875], ["H", "2i", 0.3729, 0.461, 0.1359], ["F", "2i", 0.2465, 0.0865, 0.3306], ["F", "2i", 0.4125, 0.1066, 0.1154], ["F", "2i", 0.4769, 0.8992, 0.2749]], "relaxed_in": "r²SCAN+rVV10", "starting_structure": "a measured one from the Crystallography Open Database"}, "values": {"refractive_index_at_long_wavelengths": 1.71, "electronic_permittivity": 2.92, "refractive_index_at_589_nm": 1.74, "refractive_index_at_589_nm_by_polarisation": {"at 46° from b": 1.55, "at 30° from c": 1.81, "at 44° from a": 1.85}, "birefringence_at_long_wavelengths": 0.267, "birefringence_at_589_nm": 0.294, "abbe_number": 28, "onset_of_direct_absorption_at_1_per_μm_eV": 4.19, "onset_above_band_gap_eV": 0.1, "onset_of_direct_absorption_at_10_per_μm_eV": 4.91, "direct_absorption_at_589_nm_per_μm": 0, "efficiency_of_an_ideal_solar_cell_0.5_μm_thick_by_direct_absorption_percent": 0.0}, "ground_state": {"method": "r²SCAN+rVV10", "program": "dft", "energy_above_hull_meV_per_atom": 250, "magnetic_order": "none"}, "notes_on_the_results": {"notes": ["Every transition is moved up by 1.12 eV, which makes the least direct gap 4.19 eV, as in HSE06. The band gap in HSE06 is 4.08 eV, and without phonons nothing is absorbed between the two.", "The transition across r²SCAN+rVV10's least direct gap, at the zone-boundary point k = (0, 0, 0.5), is weak: its Kane energy 2|p|²/m is 0.11 eV, as a mean over polarisations. The first transition at that point whose mean Kane energy is 1 eV or more lies 1.63 eV higher.", "Some polarisation reaches 1 per μm at 4.19 eV, and at 4.95 eV all of them do, a spread of 0.76 eV. The first polarisation lies at 30° from c and the last at 36° from b, 67° apart.", "Up to 11 eV, the mean ε₂, smoothed by 0.1 eV, has peaks of 2.0 at 5.1 eV, 3.3 at 5.9 eV, 2.3 at 7.8 eV and 1.5 at 10.6 eV.", "The onsets share the error of HSE06's gap. In our tests on crystals other than halides to which it gave 4 to 6 eV, HSE06 missed 14 measured band gaps by 0.4 eV on average, nearly always too narrow, and 28 edges of absorption by as much, either way.", "The remaining notes are on the crystal's structure and ground state.", "Its volume ends 7% smaller than in the measured structure from which it began. The calculation leaves out thermal and zero-point expansion."]}, "run_times": {"this_property": ["HSE06 single point with band energies (42 atoms, 24 k-points, bands at 4 k-points): 31 s on 32 vCPUs (AMD EPYC).", "r²SCAN+rVV10 single point with independent-particle optics (42 atoms, 48 k-points, 12-point k-mesh for the optics, 199 bands, k·p interpolation between the k-points): 30 s on 16 vCPUs (AMD EPYC).", "r²SCAN+rVV10 single point with independent-particle optics (42 atoms, 48 k-points, 1 k-point for the optics, 60 empty bands): 27 s on 16 vCPUs (AMD EPYC).", "Together these used 32 vCPU-minutes."]}}